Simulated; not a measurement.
{"formula": "RbClO4", "space_group": "F-43m", "property": "dielectric response", "method": {"name": "r²SCAN perturbation theory, at 0 K", "program": "dft", "known_error": "In our tests against measurements, in r²SCAN, electronic permittivities of main-group and closed-shell compounds were typically 4% too high (65 crystals)."}, "notes": ["The indices and the reflectance, at normal incidence, hold well below the gap and above the vibrations, and the polarisability is by Clausius and Mossotti's relation.", "Tensors have x along a and y in the plane of a and b, and a Born tensor is that of the atom at its site's listed position, with a row for each direction of the field.", "The listed frequencies are harmonic, at Γ and transverse, with each degenerate set given once, and a negative one is imaginary. Stability away from Γ wasn't calculated.", "The remaining notes are on the crystal's structure and ground state.", "A real form can lie above another if it is made at high pressure or temperature. DFT can also misrank two forms, as r²SCAN puts rutile above anatase, and hcp Co above bcc.", "The gap in r²SCAN is typically 20 to 30% too narrow, by our tests."], "caution": "Some of these results are doubtful; see the notes after them.", "structure": {"cell": {"a": 7.614}, "sites": [["Rb", "4a", 0, 0, 0], ["Cl", "4b", 0.5, 0.5, 0.5], ["O", "16e", 0.39, 0.39, 0.39]], "relaxed_in": "r²SCAN", "starting_structure": "a calculated one from the Materials Project"}, "values": {"static_permittivity": null, "electronic_permittivity": 2.07, "ionic_permittivity": null, "refractive_index": 1.44, "principal_refractive_indices": [1.437, 1.437, 1.437], "birefringence": 0.0, "reflectance_below_the_gap": 0.032, "electronic_polarisability_Å3_per_formula_unit": 6.9, "static_permittivity_tensor": null, "electronic_permittivity_tensor": [[2.07, 0, 0], [0, 2.07, 0], [0, 0, 2.07]], "born_charges_e": [{"site": "Rb", "mean": 1.23}, {"site": "Cl", "mean": 3.2}, {"site": "O", "mean": -1.11, "tensor": [[-1.11, -0.35, -0.35], [-0.35, -1.11, -0.35], [-0.35, -0.35, -1.11]]}], "infrared_active_frequencies_cm-1": [72, 622, 1104], "permittivity_that_each_adds": null, "other_optical_frequencies_cm-1": [-44, 458, 945], "highest_polar_longitudinal_frequency_cm-1": 1161}, "measured": ["Measured on RbClO4 (Pnma): refractive index 1.4701 (at 589 nm).", "Measured on RbClO4 (orthorhombic): refractive index 1.4701 (at 589 nm, single value)."], "ground_state": {"method": "r²SCAN", "program": "dft", "energy_above_hull_meV_per_atom": 53, "magnetic_order": "none"}, "notes_on_the_results": {"notes": ["The static permittivity is too unsure to count as a result. A vibration at Γ is imaginary, at 44i cm⁻¹, so in r²SCAN the crystal would distort, unless zero-point motion or heat holds it. The ions' response holds only at a minimum. Moving the atoms along the vibration at 44i cm⁻¹ would lower the space group to I-4, R3 or Cm, or further, depending on how its components are combined. As calculated, the static permittivity would be 5.31.", "The lowest optical vibration's kinetic energy is 100% O, and the highest one's 56% O and 44% Cl.", "The remaining notes are on the crystal's structure and ground state.", "Another structure of this formula, a measured one (COD 5910290) in space group Pnma, lies 35 meV per atom below the crystal."]}, "run_times": {"this_property": ["r²SCAN DFPT Γ-point phonons, permittivity and Born charges with their ground state (6 atoms, 5×5×5 k-mesh, further k-points of its own for the field's response): 15 s on 4 vCPUs (Intel Xeon)."]}}